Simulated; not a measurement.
{"formula": "Ta2Au", "space_group": "P4_2/mnm", "property": "surface energy and work function", "of": {"face": "(1 0 0)", "termination": "Au, with 2 Ta at 0.50 Å beneath it as cut"}, "method": {"name": "r²SCAN on a slab", "program": "dft", "known_error": "In our r²SCAN tests, work functions were 0.2 eV too low on average and up to 0.7 (37 faces of 16 crystals), and five elements' mean surface energies within 21% of measurement; compounds' are untested."}, "notes": ["The surface stress is rough: in our test on one face of a metal, it went from 0.8 to 1.9 N/m with the mesh and the thickness.", "The slab is bare and stoichiometric. A learned potential (PET-OMat) chose its cut and starting positions, from which r²SCAN relaxed it. A reconstruction may have been missed, and no other thickness was tried.", "The values leave out spin–orbit coupling.", "The remaining notes are on the crystal's structure and ground state.", "A real form can lie above another if it is made at high pressure or temperature. DFT can also misrank two forms, as r²SCAN puts rutile above anatase, and hcp Co above bcc."], "structure": {"cell": {"a": 10.057, "c": 5.2}, "sites": [["Ta", "4f", 0.3957, 0.3957, 0], ["Ta", "8i", 0.1288, 0.4647, 0], ["Ta", "8j", 0.1828, 0.1828, 0.2499], ["Au", "2a", 0, 0, 0], ["Au", "8i", 0.0639, 0.7326, 0]], "relaxed_in": "r²SCAN", "starting_structure": "a calculated one from the Materials Project", "slab": {"atoms": 60, "thickness_A": 20.1, "surface_cell": {"a": 5.2, "b": 10.06, "gamma": 90.0}}}, "values": {"surface_energy_J_per_m2": 2.45, "work_function_eV": 4.71, "tensile_surface_stress_averaged_over_directions_N_per_m": 1.9, "outer_atoms_move_out_from_slab_middle_A": {"Au": 0.17}}, "ground_state": {"method": "r²SCAN", "program": "dft", "energy_above_hull_meV_per_atom": 71, "magnetic_order": "none"}, "notes_on_the_results": {"notes": ["The cut breaks 26.8 Ta–Ta (2.77 to 3.29 Å), 22.9 Ta–Au (2.90 to 3.10 Å) and 7.6 Au–Au (2.76 to 2.89 Å) bonds per nm², for the two new faces together.", "The remaining notes are on the crystal's structure and ground state.", "Another structure of this formula, one from OQMD in space group Fmmm, lies 38 meV per atom below the crystal."]}, "run_times": {"this_property": ["The learned potential PET-OMat, first guess at the structure, which DFT may not use (30 atoms): 12 s on 4 vCPUs (AMD EPYC).", "The learned potential PET-OMat, screening and relaxations of candidate slabs, 4 runs: from 38 s (at most 112 atoms, 1 face) to 2.6 min (at most 112 atoms, 8 faces) on 16 vCPUs, summing to 6.8 min.", "r²SCAN relaxation in a fixed cell (60 atoms, 21 k-points, cell with vacuum, 6 steps): 6 s on one H100 GPU.", "r²SCAN relaxation in a fixed cell, 2 runs (60 atoms, cell with vacuum): 92 s (16 k-points, 8 steps) and 3.1 min (21 k-points, 7 steps) on 16 vCPUs (AMD EPYC).", "r²SCAN single point, 5 runs: from 3.5 min (30 atoms, 468 k-points) to 4.6 min (30 atoms, 462 k-points) on 4 vCPUs, summing to 21 min.", "r²SCAN single point (60 atoms, 44 k-points, cell with vacuum): 7 s on one H100 GPU.", "r²SCAN relaxation in a fixed cell, 2 runs (60 atoms, cell with vacuum): 48 s (16 k-points, 6 steps) and 9.8 min (28 k-points, 8 steps) on 16 vCPUs.", "r²SCAN single point, 2 runs (60 atoms, cell with vacuum): 3.0 min (36 k-points) and 6.8 min (66 k-points) on 16 vCPUs (Intel Xeon).", "Together these used 9.9 vCPU-hours and 13 s of an H100.", "These runs were for 5 cuts of its faces together."]}}